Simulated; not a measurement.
{"formula": "CuGePS", "space_group": "R3m", "property": "Seebeck coefficient against doping and temperature", "of": {"carriers": "holes"}, "method": {"name": "Boltzmann equation at a constant relaxation time, on r²SCAN's bands with spin–orbit coupling", "program": "The DFT code and BoltzTraP2 26.3.1", "known_error": "In our tests on six undoped semimetals at 300 K, it had the wrong sign in four, and missed the measured coefficients by 9 to 177 μV/K. In later tests with the DFT code on ScAs and WSi₂, whose bands overlap by over 1 eV, it had the right signs, and missed their small coefficients by up to 7 μV/K. In our tests on 18 doped crystals with gaps under 1 eV in r²SCAN, it missed 76 measured coefficients by 24 μV/K in the median, and nine in ten by under 100."}, "notes": ["BoltzTraP2 interpolated the bands from 441 k-points that symmetry leaves distinct, and misses further points near the edges by about 1 meV.", "The undoped values hang on the gap, and the coefficient above all on the assumption that electrons and holes have the same relaxation time.", "Each mass is that of one parabolic band with as many holes and the same conductivity or Seebeck coefficient. Those are of the holes alone, and count the undoped crystal's own among them.", "The values without an axis are for grains of all orientations side by side.", "While one sign of carrier conducts, the coefficient depends on how the relaxation time changes with energy, and not on its length. The second set of values has scattering in proportion to the density of states, which in doped crystals missed measurements by more, nearly always falling short, and sometimes had the wrong sign.", "Doping only moves the Fermi level in the static crystal's bands, which is crude at 10²¹ per cm³. Phonon drag and polarons are left out, and whether the crystal can be so doped or so heated isn't calculated.", "The remaining notes are on the crystal's structure and ground state.", "r²SCAN puts Cu's and Ag's filled d levels too high, so such a compound's gap is typically 0.6 to 1.1 eV too narrow, and can close."], "caution": "Some of these results are doubtful; see the notes after them.", "structure": {"cell": {"a": 3.747, "c": 18.463}, "sites": [["Cu", "3a", 0, 0, 0], ["Ge", "3a", 0, 0, 0.4928], ["P", "3a", 0, 0, 0.8798], ["S", "3a", 0, 0, 0.3731]], "relaxed_in": "r²SCAN", "starting_structure": "a calculated one, made by putting other elements into a structure from the Materials Project or the Crystallography Open Database and relaxing it with the learned potential PET-OMat"}, "values": {"net_doping_per_cm3": [1e+18, 1e+19, 1e+20, 1e+21], "seebeck_coefficient_microvolt_per_K": {"300 K": [-70, 19, 134, 39], "600 K": [-77, -60, 90, 75], "900 K": [-84, -77, -1, 104]}, "seebeck_coefficient_with_scattering_by_density_of_states_microvolt_per_K": {"300 K": [-100, -54, 78, 12], "600 K": [-95, -89, -2, 29], "900 K": [-88, -86, -57, 38]}, "seebeck_coefficient_by_axis_microvolt_per_K": {"a": {"300 K": [-59, 31, 134, 39], "600 K": [-72, -54, 95, 76], "900 K": [-84, -76, 2, 105]}, "c": {"300 K": [-116, -37, 133, 37], "600 K": [-98, -85, 64, 70], "900 K": [-84, -79, -14, 98]}}, "conductivity_over_relaxation_time_1e18_per_ohm_m_s": {"300 K": [1.5, 1.4, 4.8, 37], "600 K": [5.9, 5.7, 6.4, 35], "900 K": [12, 12, 11, 33]}, "conductivity_over_relaxation_time_by_axis_1e18_per_ohm_m_s": {"a": {"300 K": [1.8, 1.7, 6.2, 46], "600 K": [7.2, 7.0, 8.0, 44], "900 K": [15, 15, 14, 42]}, "c": {"300 K": [0.88, 0.78, 2.2, 17], "600 K": [3.3, 3.2, 3.2, 16], "900 K": [6.4, 6.2, 5.7, 15]}}, "undoped_seebeck_coefficient_microvolt_per_K": {"300 K": -80, "600 K": -79, "900 K": -84}, "undoped_seebeck_coefficient_with_scattering_by_density_of_states_microvolt_per_K": {"300 K": -104, "600 K": -96, "900 K": -88}, "undoped_seebeck_coefficient_by_axis_microvolt_per_K": {"a": {"300 K": -69, "600 K": -74, "900 K": -84}, "c": {"300 K": -123, "600 K": -99, "900 K": -85}}, "undoped_conductivity_over_relaxation_time_1e18_per_ohm_m_s": {"300 K": 1.5, "600 K": 5.9, "900 K": 12}, "undoped_conductivity_over_relaxation_time_by_axis_1e18_per_ohm_m_s": {"a": {"300 K": 1.8, "600 K": 7.2, "900 K": 15}, "c": {"300 K": 0.9, "600 K": 3.3, "900 K": 6.4}}, "undoped_carriers_of_each_sign_per_cm3": {"300 K": 9.7e+18, "600 K": 4.2e+19, "900 K": 9.5e+19}, "fermi_level_below_the_valence_band_top_eV": {"300 K": [-0.01, 0.0, 0.07, 0.27], "600 K": [-0.02, -0.02, 0.04, 0.26], "900 K": [-0.03, -0.03, 0.01, 0.24]}, "conductivity_mass_in_electron_masses": {"300 K": [0.56, 0.56, 0.59, 0.77], "600 K": [0.63, 0.63, 0.65, 0.8], "900 K": [0.71, 0.71, 0.72, 0.86]}, "seebeck_mass_in_electron_masses": {"300 K": [1.2, 1.2, 1.2, 1.3], "600 K": [1.2, 1.2, 1.2, 1.3], "900 K": [1.3, 1.3, 1.3, 1.3]}, "highest_power_factor_over_relaxation_time_1e10_W_per_m_K2_s": {"300 K": 9.1, "600 K": 22, "900 K": 36}, "doping_at_that_power_factor_per_cm3": {"300 K": 2e+20, "600 K": 5e+20, "900 K": 1e+21}, "seebeck_coefficient_at_that_power_factor_microvolt_per_K": {"300 K": 113, "600 K": 104, "900 K": 104}, "gap_of_these_bands_eV": 0.03}, "ground_state": {"method": "r²SCAN", "program": "dft", "energy_above_hull_meV_per_atom": 0, "magnetic_order": "none"}, "notes_on_the_results": {"notes": ["The undoped crystal's own electrons and holes change the coefficient by 10 μV/K or more up to 10¹⁹ per cm³ at 300 K, up to 10²⁰ at 600 K and up to 10²⁰ at 900 K, and the second set's often at heavier doping and lower temperature too. Those values, of which some even have their sign reversed, hang on the gap, and on giving electrons and holes the same relaxation time. r²SCAN usually makes a gap too narrow. HSE06 gives these bands a gap of 0.63 eV.", "The bands have a gap of 0.03 eV, against a gap or overlap of under 0.05 eV without spin–orbit coupling. A narrow gap or an overlap can change much with the method, and these results with it.", "Within 0.3 eV of their top, the valence bands have maxima at Γ (one valley) and at Γ (one valley, 0.03 eV lower).", "If the real crystal has a gap, even HSE06 may leave it too narrow or closed, since the structure was relaxed without one, which can move the bonds that set it.", "The highest power factor is sought among the dopings of 10¹⁷ to 10²¹ per cm³ that give the coefficient the carriers' own sign, and leave the Fermi level within 0.5 eV of the gap. At 900 K it is still rising at one of those limits."]}, "run_times": {"this_property": ["r²SCAN+SOC single point with band energies, 4 runs (4 atoms, 864 k-points): from 10 s (bands at 53 k-points) to 16 s (bands at 172 k-points) on 16 vCPUs (AMD EPYC), summing to 54 s.", "BoltzTraP2, band interpolation and Boltzmann transport (4 atoms, 10 bands, 441 irreducible k-points): 30 s on 4 vCPUs (Intel Xeon).", "BoltzTraP2, band interpolation and search for valleys (4 atoms, 10 bands, 441 irreducible k-points): 42 s on 4 vCPUs (Intel Xeon).", "Together these used 19 vCPU-minutes."]}}